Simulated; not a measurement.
{"formula": "YAgBi2", "space_group": "P4/nmm", "property": "surface energy and work function", "of": {"face": "(0 0 1)", "terminations": ["Y, with Bi at 0.72 Å beneath it as cut", "2 Bi, with Y at 2.55 Å beneath it as cut"]}, "method": {"name": "r²SCAN+rVV10 on a slab", "program": "dft", "known_error": "In our r²SCAN tests, work functions were 0.2 eV too low on average and up to 0.7 (37 faces of 16 crystals), and five elements' mean surface energies within 21% of measurement; compounds' are untested."}, "notes": ["The surface stress is rough: in our test on one face of a metal, it went from 0.8 to 1.9 N/m with the mesh and the thickness.", "The cut breaks 20.1 Y–Bi (3.39 Å) bonds per nm², for the two new faces together.", "The slab's two sides differ, so its energy and stress are their means, and any pair of numbers is in the order of the terminations.", "The slab is bare and stoichiometric. A learned potential (PET-OMat) chose its cut and starting positions, from which r²SCAN+rVV10 relaxed it, with its middle held. A reconstruction may have been missed, and no other thickness was tried.", "The values leave out spin–orbit coupling."], "structure": {"origin_choice": 2, "cell": {"a": 4.46, "c": 10.436}, "sites": [["Y", "2c", 0.25, 0.25, 0.2556], ["Ag", "2a", 0.75, 0.25, 0], ["Bi", "2b", 0.75, 0.25, 0.5], ["Bi", "2c", 0.25, 0.25, 0.8135]], "relaxed_in": "r²SCAN+rVV10", "starting_structure": "a calculated one, made by putting other elements into a structure from the Materials Project or the Crystallography Open Database and relaxing it with the learned potential PET-OMat", "slab": {"atoms": 16, "thickness_A": 20.9, "surface_cell": {"a": 4.46, "b": 4.46, "gamma": 90.0}}}, "values": {"mean_surface_energy_J_per_m2": 0.84, "work_function_eV": [3.09, 4.83], "mean_tensile_surface_stress_averaged_over_directions_N_per_m": 0.6, "outer_atoms_move_out_from_slab_middle_A": [{"Y": -0.54}, {"Bi": 0.04}]}, "ground_state": {"method": "r²SCAN+rVV10", "program": "dft", "energy_above_hull_meV_per_atom": 36, "magnetic_order": "none"}, "notes_on_the_results": {"notes": ["Another cut of this face gives 0.76 J/m².", "The remaining notes are on the crystal's structure and ground state.", "Spin–orbit coupling takes the ground state's density of states at the Fermi level from 0.36 to 0.28 per eV per atom."]}, "run_times": {"this_property": ["The learned potential PET-OMat, first guess at the structure, which DFT may not use (8 atoms): 8 s on 4 vCPUs (Intel Xeon).", "The learned potential PET-OMat, screening and relaxations of candidate slabs, 3 runs (at most 112 atoms): from 32 s (1 face) to 4.2 min (13 faces) on 16 vCPUs, summing to 5.3 min.", "r²SCAN+rVV10 relaxation in a fixed cell (16 atoms, 81 k-points, cell with vacuum, 5 steps): 5 s on one H100 GPU.", "r²SCAN+rVV10 relaxation in a fixed cell (32 atoms, 45 k-points, cell with vacuum, 6 steps): 41 s on 16 vCPUs (AMD EPYC).", "r²SCAN+rVV10 single point, 3 runs: from 44 s (8 atoms, 1,183 k-points) to 2.1 min (16 atoms, 637 k-points) on 4 vCPUs, summing to 4.1 min.", "r²SCAN+rVV10 single point (32 atoms, 91 k-points, cell with vacuum): 51 s on 16 vCPUs (AMD EPYC).", "r²SCAN+rVV10 relaxation in a fixed cell, 2 runs (24 atoms, 36 k-points, cell with vacuum): 23 s (5 steps) and 47 s (7 steps) on 16 vCPUs (AMD EPYC).", "r²SCAN+rVV10 single point, 4 runs: from 11 s (8 atoms, 1,040 k-points) to 83 s (24 atoms, 65 k-points, cell with vacuum) on 16 vCPUs, summing to 2.3 min.", "Together these used 3.0 vCPU-hours and 5 s of an H100.", "These runs were for 4 cuts of its faces together."]}}